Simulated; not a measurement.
{"formula": "Cs2HgSn3S8", "space_group": "P2_12_12_1", "property": "relaxed structure and ground state", "method": {"name": "r²SCANh", "program": "dft", "in_general": "The crystal is relaxed with density functional theory in a plane-wave PAW code, using r²SCANh, a hybrid of r²SCAN with a tenth of exact exchange, with spin. DFT starts from a learned potential's guess (PET-MAD or PET-OMat) where that lies near the starting structure, and from the starting structure too where the guess goes far. A few collinear magnetic orders are tried wherever a moment survives, and the relaxation keeps the starting symmetry unless such an order lowers it. All this is at 0 K, for perfectly ordered crystals, without zero-point energy, spin–orbit coupling, a Hubbard U or long-range dispersion forces. Here r²SCAN relaxes each crystal first and searches its magnetic orders. r²SCANh then relaxes it again on a coarser k-mesh, and its energy is corrected to the usual mesh by the change that r²SCAN shows between the two. That leaves an error of about 2 meV per atom in an insulator, and up to 20 in a metal. Where both functionals give a crystal no moments and a gap of over 0.15 eV, and r²SCAN shows that the coarser mesh displaces its structure, that is corrected in the same way."}, "values": {"volume_Å3_per_atom": 32.09, "density_g_per_cm3": 3.99, "formation_energy_eV_per_atom": -0.759, "band_gap_eV": 2.82, "least_direct_gap_eV": 2.82, "magnetic_order": "none"}, "structure": {"cell": {"a": 7.774, "b": 12.779, "c": 18.091}, "sites": [["Cs", "4a", 0.235, 0.1943, 0.159], ["Cs", "4a", 0.2455, 0.1378, 0.5544], ["Hg", "4a", 0.03, 0.9984, 0.3502], ["Sn", "4a", 0.019, 0.4782, 0.652], ["Sn", "4a", 0.2307, 0.4335, 0.9843], ["Sn", "4a", 0.2319, 0.4536, 0.3204], ["S", "4a", -0.0031, 0.0937, 0.74], ["S", "4a", 0.0084, 0.6058, 0.5508], ["S", "4a", 0.0231, 0.8888, 0.2306], ["S", "4a", 0.0296, 0.8782, 0.4634], ["S", "4a", 0.2255, 0.8693, 0.8533], ["S", "4a", 0.2297, 0.623, 0.1561], ["S", "4a", 0.2375, 0.6163, 0.946], ["S", "4a", 0.2368, 0.6358, 0.36]], "relaxed_in": "r²SCANh", "starting_structure": "a measured one from the Crystallography Open Database", "before_relaxation": {"space_group": "P2_12_12_1", "cell": {"a": 7.667, "b": 12.341, "c": 17.901}, "sites": [["Cs", "4a", 0.2379, 0.1837, 0.1593], ["Cs", "4a", 0.2458, 0.1368, 0.5541], ["Hg", "4a", 0.0301, 0.9951, 0.3503], ["Sn", "4a", 0.0148, 0.4811, 0.6516], ["Sn", "4a", 0.231, 0.4269, 0.9842], ["Sn", "4a", 0.2344, 0.4534, 0.3196], ["S", "4a", 0.0041, 0.0988, 0.7388], ["S", "4a", 0.0041, 0.6121, 0.5509], ["S", "4a", 0.0246, 0.8854, 0.2294], ["S", "4a", 0.0326, 0.871, 0.4628], ["S", "4a", 0.2288, 0.8666, 0.854], ["S", "4a", 0.231, 0.6222, 0.1593], ["S", "4a", 0.2383, 0.6161, 0.9473], ["S", "4a", 0.2402, 0.6425, 0.3586]]}}, "measured": ["Measured at an unlisted temperature: a = 7.667 Å, b = 12.341 Å and c = 17.901 Å (Morris et al., Chemistry of Materials, 2013; COD 4001814). The relaxed volume is 6.1% larger. In the measured cell, the relaxed fractional coordinates put every atom within 0.14 Å of its measured place. One Cs atom's nearest Cs in the measured crystal lies at 4.38 Å, and in the relaxed one those two lie 4.65 Å apart. Either the calculation or the measurement may be at fault, since published coordinates are often much less sure than the cell."], "notes_on_the_results": {"notes": ["Relaxed Cs₂HgSn₃S₈: space group P2_12_12_1, 56 atoms in the primitive cell, 32.09 Å³ per atom, 3.99 g/cm³", "Neighbours: Cs1 has 11 S at 3.62 to 4.48 Å, 2 Sn at 4.40 and 4.42 Å and 1 Hg at 4.40 Å [1 more S at 5.01 Å]. Cs2 has 9 S at 3.57 to 4.18 Å [1 more S at 4.99 Å]. Hg has 4 S at 2.54 to 2.58 Å [HgS₄ tetrahedron, angles 100 to 114°]. Sn1, Sn2 and Sn3 have 4 S at 2.34 to 2.45 Å [SnS₄, with angles of 94 to 118°]. S1 and S8 have 2 Sn at 2.41 to 2.45 Å (86 to 100° apart) and 2 Cs at 3.76 to 4.19 Å. S2 and S7 have 2 Sn at 2.41 to 2.45 Å (85 to 102° apart) and 3 Cs at 3.71 to 4.39 Å. S3 and S5 have 1 Sn at 2.34 to 2.36 Å, 1 Hg at 2.54 to 2.58 Å (Sn–S–Hg 99 to 102°) and 2 Cs at 3.62 to 3.77 Å. S4 has 1 Sn at 2.34 Å, 1 Hg at 2.56 Å (Sn–S–Hg 98°) and 3 Cs (1 at 3.83, 1 at 4.06 and 1 at 4.09 Å). S6 has 1 Sn at 2.34 Å, 1 Hg at 2.57 Å (Sn–S–Hg 108°) and 1 Cs at 3.57 Å. The shortest Sn–Sn distance is 3.31 Å and Hg–Sn 3.71 Å.", "Formation energy: −0.759 eV per atom, from bcc Cs (space group Im-3m), bcc Hg (space group Im-3m; r²SCANh puts this form 12 meV per atom lower than α-Hg), grey Sn (space group Fd-3m) and orthorhombic S₈ (space group Fddd).", "Magnetism: no moments.", "r²SCAN had relaxed the crystal to 32.10 Å³ per atom.", "Band gap (r²SCANh): 2.82 eV, direct, at Γ. On this structure r²SCAN's gap is 2.22 eV, and direct."]}, "run_times": {"this_calculation": ["The learned potential PET-MAD, first guess at the structure, which DFT may not use (56 atoms): 11 s on 4 vCPUs (Intel Xeon).", "r²SCAN single point, 3 runs (56 atoms): from 32 s (6 k-points, spin-polarised) to 72 s (30 k-points) on 16 vCPUs, summing to 2.4 min.", "r²SCAN single point (56 atoms, 4 k-points): 59 s on 4 vCPUs (Intel Xeon).", "r²SCAN relaxation (56 atoms, 6 k-points, 7 steps): 66 s on 16 vCPUs (Intel Xeon).", "r²SCANh relaxation (56 atoms, 4 k-points, 8 steps): 5.3 min on 32 vCPUs (AMD EPYC).", "r²SCAN single point with band energies, 3 runs (56 atoms, 6 k-points): from 46 s (bands at 15 k-points) to 2.9 min (bands at 8 k-points) on 16 vCPUs, summing to 4.8 min.", "r²SCANh single point with band energies (56 atoms, 4 k-points, bands at 2 k-points): 2.5 min on 32 vCPUs (AMD EPYC).", "Together these used 6.5 vCPU-hours."]}}